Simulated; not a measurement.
{"formula": "Ru2GaGe", "space_group": "Fm-3m", "property": "relaxed structure and formation energy", "method": {"name": "r²SCAN", "program": "dft", "known_error": "On alloys and other crystals with few anions or none in our tests, it missed measured formation enthalpies by 0.05 eV per atom and volumes by 1.5% on average. Its competing phases and elements may have used any of our builds. Put on one zero, their energies agreed within 0.13 meV per atom in nine of ten, but about one magnetic run in fifty ended in another state."}, "notes": ["A learned potential took the relaxation's first steps, and DFT finished it. No distortion of lower symmetry was looked for, except any that an order of spins or orbitals brings, so the crystal may be unstable against one.", "The hull is built from a list of measured and predicted phases of these elements, in the same method. Most of those were relaxed by a learned potential and then loosely by DFT, which in a few left the potential's cell as it was.", "In our tests the cohesive energies of 22 transition metals missed by 0.4 eV per atom on average, and a compound carries its elements' errors in proportion.", "The states at the Fermi level are averaged over about 0.1 eV.", "The formation energy is relative to hcp Ru, α-Ga and diamond Ge.", "Our list of phases has no other structure of this formula, so none was compared.", "The relaxed crystal is itself among the listed phases, one from the Materials Project."], "structure": {"cell": {"a": 5.997}, "sites": [["Ru", "8c", 0.25, 0.25, 0.25], ["Ga", "4a", 0, 0, 0], ["Ge", "4b", 0.5, 0.5, 0.5]], "relaxed_in": "r²SCAN", "before_relaxation": {"source": "a calculated one from the Open Quantum Materials Database", "space_group": "Fm-3m", "cell": {"a": 6.057}, "sites": [["Ru", "8c", 0.25, 0.25, 0.25], ["Ga", "4a", 0, 0, 0], ["Ge", "4b", 0.5, 0.5, 0.5]]}}, "values": {"formation_energy_eV_per_atom": -0.302, "energy_above_hull_meV_per_atom": 1, "cohesive_energy_eV_per_atom": 5.13, "band_gap_eV": 0.0, "states_at_fermi_level_per_eV_per_atom": 0.48, "unenhanced_sommerfeld_coefficient_mJ_per_K2_per_mol_of_atoms": 1.12, "density_g_per_cm3": 10.61, "volume_Å3_per_atom": 13.48, "magnetic_order": "none", "dimensions_of_bonding": 3, "is_polar": false, "nearest_neighbours_Å": {"Ru–Ga": 2.6, "Ru–Ge": 2.6}, "neighbours": {"Ru": "4 Ge at 2.60 Å, 4 Ga at 2.60 Å and 6 Ru at 3.00 Å", "Ga": "8 Ru at 2.60 Å and 6 Ge at 3.00 Å", "Ge": "8 Ru at 2.60 Å and 6 Ga at 3.00 Å"}, "lowest_mixture_of_other_formulas": [{"formula": "Ru3Ga2Ge", "space_group": "Cmmm", "share_of_atoms": 0.75, "formation_energy_eV_per_atom": -0.314, "structure_is_by_analogy": true}, {"formula": "Ru2Ge3", "space_group": "Pbcn", "share_of_atoms": 0.208, "formation_energy_eV_per_atom": -0.326, "structure_is_from": "the Materials Project"}, {"formula": "Ru", "share_of_atoms": 0.042}], "energy_above_that_mixture_meV_per_atom": 1}, "notes_on_the_results": {"notes": ["No lower state came from starting with parallel spins."]}, "run_times": {"relaxation_and_ground_state": ["The learned potential PET-MAD, first guess at the structure, which DFT may not use (4 atoms): 13 s on 4 vCPUs (AMD EPYC).", "r²SCAN single point, 4 runs (4 atoms): from 3 s (6×6×6 k-mesh, spin-polarised) to 7 s (9×9×9 k-mesh, spin-polarised, light settings) on 4 vCPUs (Intel Xeon), summing to 18 s.", "r²SCAN relaxation, 2 runs (4 atoms): 8 s (16×16×16 k-mesh, 5 steps) and 10 s (9×9×9 k-mesh, 4 steps) on 4 vCPUs (Intel Xeon).", "r²SCAN single point with band energies (4 atoms, 9×9×9 k-mesh, bands at 145 k-points): 15 s on 4 vCPUs (Intel Xeon).", "Together these used 4.3 vCPU-minutes."]}}